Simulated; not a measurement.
{"formula": "TaMn12", "space_group": "Fmm2", "property": "plasma frequency and Fermi velocity", "method": {"name": "r²SCAN", "program": "The DFT code and BoltzTraP2 26.3.1", "known_error": "In our tests on 28 metals, its plasma frequencies missed the measured ones by 13% in the median and were mostly too high, most of all in the magnets Fe and FeSn, at 1.7 and 2.6 times the measured."}, "notes": ["BoltzTraP2 interpolated the bands from 507 irreducible k-points. The sums over the Fermi surface are at 300 K, without spin–orbit coupling. The plasma frequency is Drude's, unscreened. All electrons are taken to have one mean free path λ, which isn't calculated. Correlations that make electrons heavier are left out.", "These are the figures of the magnetic order that is given, and can change much with that order.", "The remaining notes are on the crystal's structure and ground state.", "r²SCAN can give a metal moments that are too large, or that the real one lacks, and can choose the wrong order.", "r²SCAN's large moments on Mn made several metals' volumes over 5% too large in our tests."], "caution": "The crystal's structure or ground state is in some doubt; see the notes after the results.", "structure": {"cell": {"a": 4.871, "b": 12.082, "c": 12.209}, "sites": [["Ta", "4a", 0, 0, 0], ["Mn", "8b", 0.25, 0.25, 0.0186], ["Mn", "8c", 0, 0.1059, 0.6198], ["Mn", "8c", 0, 0.1091, 0.407], ["Mn", "8c", 0, 0.1712, 0.1884], ["Mn", "8c", 0, 0.1824, 0.8355], ["Mn", "8d", 0.2451, 0, 0.7664]], "relaxed_in": "r²SCAN", "starting_structure": "a calculated one from the Open Quantum Materials Database"}, "values": {"plasma_frequency_eV": 1.71, "rms_fermi_velocity_1e5_m_per_s": 1.52, "resistivity_times_mean_free_path_1e-16_ohm_m2": 28.1, "lowest_plasma_frequency_eV": 1.12, "highest_plasma_frequency_eV": 2.09, "resistivity_times_mean_free_path_along_best_axis_1e-16_ohm_m2": 18.8, "resistivity_times_mean_free_path_along_worst_axis_1e-16_ohm_m2": 58.7, "spin_polarisation_of_current_percent": 4}, "ground_state": {"method": "r²SCAN", "program": "dft", "energy_above_hull_meV_per_atom": 138, "magnetic_order": "ferrimagnetic", "kind_of_order_is_decided_in_this_method": false}, "notes_on_the_results": {"notes": ["The plasma frequency is 2.09 eV along a, 1.77 along b and 1.12 along c, with a root mean square of 1.71.", "The resistivity times λ is 18.8 × 10⁻¹⁶ Ω m² along a, 27.5 along b and 58.7 along c, with a harmonic mean of 28.1.", "The mean plasma frequency is 1.23 eV for the majority spin and 1.19 eV for the minority spin, which add in squares. In these sums the two spins have 0.35 and 0.32 states per eV and atom, with root-mean-square velocities of 1.52 and 1.53 × 10⁵ m/s. With one relaxation time, the current's spin polarisation is 4%, in favour of the majority spin.", "The remaining notes are on the crystal's structure and ground state.", "The crystal's relaxation began in space group I4/mmm with 13 atoms in the primitive cell, and didn't keep that symmetry.", "The magnetic order is undecided, since the lowest states are too close to rank with confidence.", "A non-collinear magnetic order, of which none was calculated, is likely to be lower."]}, "run_times": {"this_property": ["r²SCAN single point with band energies, 6 runs (13 atoms, 500 k-points, spin-polarised): from 32 s (bands at 82 k-points) to 2.3 min (bands at 200 k-points) on 16 vCPUs (Intel Xeon), summing to 10 min.", "BoltzTraP2, band interpolation and Boltzmann transport, 3 runs (13 atoms, 16 bands): from 5 s (82 irreducible k-points) to 7 s (507 irreducible k-points) on 4 vCPUs (AMD EPYC), summing to 18 s.", "Together these used 2.8 vCPU-hours."]}}